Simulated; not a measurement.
{"formula": "K3YF6", "space_group": "P2_1/c", "property": "relaxed structure and ground state", "method": {"name": "r²SCAN+rVV10", "program": "dft", "in_general": "The crystal is relaxed with density functional theory in a plane-wave PAW code, using r²SCAN+rVV10, with spin. That is r²SCAN, a meta-GGA functional, with the nonlocal rVV10 term for dispersion forces. DFT starts from a learned potential's guess (PET-MAD or PET-OMat) where that lies near the starting structure, and from the starting structure too where the guess goes far. A few collinear magnetic orders are tried wherever a moment survives, and the relaxation keeps the starting symmetry unless such an order lowers it. All this is at 0 K, for perfectly ordered crystals, without zero-point energy, spin–orbit coupling or a Hubbard U."}, "values": {"volume_Å3_per_atom": 18.09, "density_g_per_cm3": 2.94, "formation_energy_eV_per_atom": -3.607, "cohesive_energy_eV_per_atom": 4.85, "band_gap_eV": 7.4, "least_direct_gap_eV": 7.51, "magnetic_order": "none"}, "structure": {"cell": {"a": 6.244, "b": 6.542, "c": 10.684, "beta": 124.03}, "sites": [["K", "2a", 0, 0, 0], ["K", "4e", 0.2217, 0.058, 0.7432], ["Y", "2d", 0.5, 0, 0.5], ["F", "4e", 0.168, 0.1783, 0.4486], ["F", "4e", 0.2515, 0.7312, 0.4227], ["F", "4e", 0.3974, 0.0639, 0.2734]], "relaxed_in": "r²SCAN+rVV10", "starting_structure": "a calculated one from the Materials Project", "before_relaxation": {"space_group": "P2_1/c", "cell": {"a": 6.282, "b": 6.567, "c": 10.779, "beta": 124.17}, "sites": [["K", "2a", 0, 0, 0], ["K", "4e", 0.2237, 0.0563, 0.7431], ["Y", "2d", 0.5, 0, 0.5], ["F", "4e", 0.1695, 0.1776, 0.4501], ["F", "4e", 0.252, 0.7318, 0.4235], ["F", "4e", 0.3944, 0.0634, 0.2741]]}}, "notes_on_the_results": {"notes": ["Relaxed K₃YF₆: space group P2_1/c, 20 atoms in the primitive cell, 18.09 Å³ per atom, 2.94 g/cm³", "Neighbours: K1 has 6 F (2 at 2.55, 2 at 2.60 and 2 at 2.62 Å) [KF₆ octahedron, angles 82 to 98°]. K2 has 8 F at 2.61 to 3.42 Å [1 more F at 3.85 Å]. Y has 6 F (2 at 2.16, 2 at 2.17 and 2 at 2.18 Å) [YF₆ octahedron]. F1 has 1 Y at 2.16 Å and 4 K (2 at 2.55 to 2.63 and 2 at 2.95 to 3.08 Å). F2 has 1 Y at 2.18 Å and 4 K (3 at 2.62 to 2.81 and 1 at 3.42 Å). F3 has 1 Y at 2.17 Å and 3 K (1 at 2.60, 1 at 2.61 and 1 at 2.65 Å). The shortest K–K distance is 3.61 Å and K–Y 3.68 Å.", "Formation energy: −3.607 eV per atom, from bcc K (space group Im-3m), hcp Y (space group P6_3/mmc, ferromagnetic in r²SCAN+rVV10, unlike the real metal; the moments lower it by about 40 meV per atom) and F₂ molecules.", "Magnetism: no moments survive from a start with parallel spins.", "Band gap (r²SCAN+rVV10): 7.40 eV, indirect, from the zone-boundary point k = (0.5, 0, 0) to Γ. The least direct gap is 7.51 eV, at Γ. Here k is in the reciprocal axes of the conventional cell."]}, "run_times": {"this_calculation": ["r²SCAN+rVV10 single point, 2 runs (20 atoms): 9 s (24 k-points, spin-polarised) and 10 s (120 k-points) on 16 vCPUs.", "r²SCAN+rVV10 relaxation (20 atoms, 24 k-points, 6 steps): 8 s on 16 vCPUs (AMD EPYC).", "r²SCAN+rVV10 single point with band energies, 2 runs (20 atoms, 24 k-points): 5 s (bands at 24 k-points) and 8 s (bands at 85 k-points) on 16 vCPUs (AMD EPYC).", "Together these used 11 vCPU-minutes."]}}